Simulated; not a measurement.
{"formula": "Fe6NiGaN2", "space_group": "Fm-3m", "property": "relaxed structure and formation energy", "method": {"name": "r²SCAN", "program": "dft", "known_error": "On magnetic metals in our tests, it missed measured formation enthalpies by 0.08 eV per atom and volumes by 2% on average. Its competing phases and elements may have used any of our builds. Put on one zero, their energies agreed within 0.13 meV per atom in nine of ten, but about one magnetic run in fifty ended in another state."}, "notes": ["A learned potential took the relaxation's first steps, and DFT finished it. No distortion of lower symmetry was looked for, except any that an order of spins or orbitals brings, so the crystal may be unstable against one.", "The hull is built from a list of measured and predicted phases of these elements, in the same method. Most of those were relaxed by a learned potential and then loosely by DFT, which in a few left the potential's cell as it was.", "In our tests the cohesive energies of 22 transition metals missed by 0.4 eV per atom on average, and a compound carries its elements' errors in proportion.", "The states at the Fermi level are averaged over about 0.1 eV.", "Our list of phases has no other structure of this formula, so none was compared.", "r²SCAN can give a metal moments that are too large, or that the real one lacks, and can choose the wrong order."], "values": {"formation_energy_eV_per_atom": -0.048, "energy_above_hull_meV_per_atom": 147, "cohesive_energy_eV_per_atom": 4.55, "band_gap_eV": 0.0, "states_at_fermi_level_per_eV_per_atom": 0.92, "unenhanced_sommerfeld_coefficient_mJ_per_K2_per_mol_of_atoms": 2.16, "density_g_per_cm3": 7.55, "volume_Å3_per_atom": 10.81, "magnetic_order": "ferromagnetic", "kind_of_order_is_decided_in_this_method": true, "net_moment_μB_per_formula_unit": 15.39, "dimensions_of_bonding": 3, "is_polar": false, "nearest_neighbours_Å": {"Fe–N": 1.89, "Fe–Ga": 2.67, "Fe–Ni": 2.67}, "neighbours": {"Fe": "2 N at 1.89 Å (180° apart), 8 Fe at 2.67 Å, 2 Ni at 2.67 Å and 2 Ga at 2.67 Å", "Ni": "12 Fe at 2.67 Å [cuboctahedron]", "Ga": "12 Fe at 2.67 Å [cuboctahedron]", "N": "6 Fe at 1.89 Å [NFe₆ octahedron]"}, "shortest_distances_of_other_pairs_Å": {"Ni–Ga": 3.78}, "lowest_mixture_of_other_formulas": [{"formula": "Fe8N", "space_group": "I4/mmm", "share_of_atoms": 0.514, "formation_energy_eV_per_atom": -0.06, "structure_is_from": "the Materials Project"}, {"formula": "FeNi", "space_group": "P4/mmm", "share_of_atoms": 0.2, "formation_energy_eV_per_atom": -0.105, "structure_is_from": "the Materials Project"}, {"formula": "GaN", "space_group": "P6_3mc", "share_of_atoms": 0.2, "formation_energy_eV_per_atom": -0.653, "structure_is_from": "the Materials Project"}, {"formula": "FeN", "space_group": "F-43m", "share_of_atoms": 0.086, "formation_energy_eV_per_atom": -0.15, "structure_is_from": "the Materials Project"}], "energy_above_that_mixture_meV_per_atom": 147}, "structure": {"cell": {"a": 7.561}, "sites": [["Fe", "24d", 0, 0.25, 0.25], ["Ni", "4a", 0, 0, 0], ["Ga", "4b", 0.5, 0.5, 0.5], ["N", "8c", 0.25, 0.25, 0.25]], "relaxed_in": "r²SCAN", "before_relaxation": {"source": "a calculated one, made by putting other elements into a structure from the Materials Project or the Crystallography Open Database and relaxing it with the learned potential PET-OMat", "space_group": "Fm-3m", "cell": {"a": 7.575}, "sites": [["Fe", "24d", 0, 0.25, 0.25], ["Ni", "4a", 0, 0, 0], ["Ga", "4b", 0.5, 0.5, 0.5], ["N", "8c", 0.25, 0.25, 0.25]]}}, "notes_on_the_results": {"notes": ["The formation energy is relative to ferromagnetic bcc Fe, ferromagnetic fcc Ni, α-Ga and N₂ molecules."]}, "run_times": {"relaxation_and_ground_state": ["The learned potential PET-OMat, first guess at the structure, which DFT may not use (10 atoms): 9 s on 4 vCPUs (AMD EPYC).", "r²SCAN single point, 15 runs (10 atoms): from 6 s (432 k-points, light settings) to 16 s (9×9×9 k-mesh, spin-polarised) on 4 vCPUs (AMD EPYC), summing to 2.8 min.", "r²SCAN single point, 7 runs (spin-polarised): from 11 s to 28 s (both of those: 20 atoms, 216 k-points, light settings) on 16 vCPUs (AMD EPYC), summing to 1.9 min.", "r²SCAN relaxation, 5 runs (spin-polarised): from 7 s (10 atoms, 7×7×7 k-mesh, 6 steps) to 40 s (20 atoms, 245 k-points, 5 steps) on 16 vCPUs (AMD EPYC), summing to 1.8 min.", "r²SCAN single point with band energies (10 atoms, 9×9×9 k-mesh, bands at 72 k-points, spin-polarised): 10 s on 16 vCPUs (AMD EPYC).", "Together these used 72 vCPU-minutes."]}}